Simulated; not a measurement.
{"formula": "Cs3CrCl7", "space_group": "P2_1/c", "property": "magnetic ground state among collinear orders", "method": {"name": "r²SCAN+U+rVV10 (U = 1 eV on Cr)", "program": "dft", "known_error": "On oxides and halides with a U in our tests, it told rightly whether a magnet has a net moment or is an antiferromagnet in 158 of 184, missed measured ordered moments by 0.3 μB on average, and gave an order to 10 of 11 that really have none. Its competing phases and elements may have used any of our builds. Put on one zero, their energies agreed within 0.13 meV per atom in nine of ten, but about one magnetic run in fifty ended in another state."}, "notes": ["The moments are spins alone, and a site's is that within a sphere whose radius is about 0.4 of its atom's shortest bond.", "A label such as Cl1 counts that element's sites, in the structure's order.", "The polarisation is averaged over about 0.1 eV.", "With a U, an order of the d orbitals can distort a crystal far more than it really does."], "caution": "Some of these results are doubtful; see the notes after them.", "structure": {"cell": {"a": 7.116, "b": 10.45, "c": 9.062, "beta": 90.16}, "sites": [["Cs", "2a", 0, 0, 0], ["Cs", "4e", 0.4991, 0.1855, 0.6664], ["Cr", "2c", 0, 0, 0.5], ["Cl", "2b", 0.5, 0, 0], ["Cl", "4e", 0.0002, 0.6759, 0.8487], ["Cl", "4e", 0.2295, 0.593, 0.1461], ["Cl", "4e", 0.2314, 0.0926, 0.3552]], "relaxed_in": "r²SCAN+U+rVV10 (U = 1 eV on Cr)", "starting_structure": "a calculated one from the Alexandria database"}, "values": {"magnetic_order": "ferromagnetic", "kind_of_order_is_decided_in_this_method": true, "net_moment_μB_per_formula_unit": 2.0, "magnetisation_T": 0.069, "site_moments_μB": {"Cr": 2.25, "Cl1": -0.14, "Cl2": -0.06, "Cl3": -0.05, "Cl4": -0.04}, "spin_polarisation_at_fermi_level_percent": 98, "whole_band_gap_of_the_insulating_spin_eV": 2.83, "list_of_orders": [{"order": "parallel spins", "energy_meV_per_magnetic_atom": 0}, {"order": "spins opposed in all of the Cr–Cr pairs at 6.92 Å and none at 7.12 Å", "energy_meV_per_magnetic_atom": 4.6}, {"order": "spins opposed in half of the Cr–Cr pairs at 6.92 Å and none at 7.12 Å", "energy_meV_per_magnetic_atom": 8.2}, {"order": "spins opposed in none of the Cr–Cr pairs at 6.92 Å and all at 7.12 Å", "energy_meV_per_magnetic_atom": 8.3}]}, "ground_state": {"method": "r²SCAN+U+rVV10", "program": "dft", "energy_above_hull_meV_per_atom": 71}, "notes_on_the_results": {"notes": ["By their coarse meshes of k-points, the list's energies can be several meV off.", "The crystal's structure is within 0.1 Å of space group Pbam.", "The crystal's relaxation began in space group P4/mbm with 22 atoms in the primitive cell, and didn't keep that symmetry.", "This is the lowest state found from 13 collinear starts. The list's distances and energies, per Cr, are from rougher runs with fewer k-points, on the structure relaxed from parallel spins. With the two compared states relaxed and with the full k-points, the best other state lies 4.5 meV per Cr higher. The list leaves out further states, from +8.3 up.", "The electrons with a U may settle in several states, and this is the lowest that a search found in this cell. The orbitals with a U have less symmetry than the starting structure, and the atoms were free to follow.", "The ground state's Fermi level lies about 0.2 eV below a gap of about 2.4 eV, with 2 holes between them for every 22 atoms. It is a half-metal, with its gap in the minority spin.", "The crystal comes out as a metal with its U, which suits insulators: a U favours moments, and an order of charges or orbitals that would open a gap can be missed."]}}